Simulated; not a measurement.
{"film": "hydrogenated amorphous silicon carbide (SiC:H) with 42% H", "guest": "In", "charge": "0", "method": "Plane-wave PAW DFT in our DFT code, at Γ, in fixed periodic cells with one added atom of the guest. Many starts were proposed by a learned potential, and r²SCAN found every structure here, with a cutoff of 330 eV, coarse grids and a held total spin. Energies are single points at those structures, with a free spin and the program's search for lower electronic states, in r²SCAN, r²SCAN+rVV10 and PBEsol at 570 eV, and in HSE06 and DD-PBE0 at 510 eV. (The cutoffs are smooth, and the program's warnings quote their upper ends, 10% higher.) Another method may prefer another site, spin or path than r²SCAN's. DD-PBE0 is PBE0 with 1/ε∞ of exact exchange, here 0.24. A full shell with a wide gap was tested for a magnetic state only in r²SCAN. There is no spin–orbit coupling, and no thermal or zero-point term. A cell's highest filled and lowest empty Kohn–Sham levels are given where they lie at the guest, shifted for its images, which can put them outside the gap.", "cells": "The film is modelled by 5 periodic cells, with no surface, which were chosen from 12 for a low energy and a wide gap. Each was built from chosen groups, with no dangling bond, by Wooten, Winer and Weaire's bond switching on our own rough springs, at a chosen 1.95 g/cm³, so its chemistry is assumed, and a deposited film has more defects. The learned potential PET-MAD-S 1.6 then relaxed each, with or without a brief anneal, and kept whichever of 70 or more local disturbances lowered it, and r²SCAN+rVV10 relaxed it to zero stress. This record uses 3 of them.", "check_against_measurements": "This film and charge haven't been checked. In the method's main check, which it missed, singly charged ions' barriers in SiO₂ and As₂Se₃ were about a quarter too low. Six looser comparisons were from 56% too low to 31% too high, and four disputed or doubtful measurements were missed by factors of 2 to 9.", "known_errors": "Cells' barriers scatter by a median 21% of their mean. A missed chain leaves a barrier too high, and a missed site too low. Searched twice as hard from another seed, 11 barriers under 2.8 eV moved by a mean of 7% (37% at worst). Higher ones are usually too high: 11 moved by a mean of 12% (39% at worst), mostly downwards. The RPA, at r²SCAN's structures, differed from 113 full shells' barriers by a mean of 4%, and VASP's r²SCAN from 14 barriers by 1%. In cells four times as large, 9 barriers at charge +1 moved by a mean of 1.4%, and 3 other saddles weren't found again. Real films have rarer and deeper traps, and other defects, than a few small cells do.", "film_alone": {"atoms_in_a_cell": {"Si": 40, "C": 44, "H": 60}, "density_g_per_cm3": 1.98, "r²SCAN_permittivity_at_Γ_as_a_median_of_three_cells": {"static": 5.76, "optical": 4.25}, "gap_at_Γ_eV": {"r²SCAN": 3.09, "r²SCAN+rVV10": 3.06, "PBEsol": 2.67, "HSE06": 3.7, "DD-PBE0": 4.37}}, "definitions": "A cell's barrier is the highest top on the lowest chain of hops found that takes the guest from its lowest site to a site at least 10 Å away, and counts from the lowest site. The search, in r²SCAN, pulled the guest from the low sites in many directions, ran elastic bands between some of them, converged the saddles that mattered, and relaxed to both sides of each. The other methods were run only at the first site and r²SCAN's one or two highest tops, so they can miss their own highest. It's that atom's own barrier, with no field and no other defect. The charge is the whole cell's, and the barrier has no correction for its images. The film's strain energy is that of its atoms as they stand, with the guest taken away, over the untouched film. Its lasting change compares the last site with the first, each emptied and relaxed. Two of the film's atoms count as bonded up to 0.33 Å over their covalent radii's sum, unless both are Si, Ge, B or P and they share two or more N, O or C neighbours. A bond is listed as broken or made only if their distance also changes by over 0.5 Å, and a metal's contacts with metals, Si or Ge aren't listed.", "this_charge's_mean_energy_over_the_stablest_at_mid-gap_eV": {"r²SCAN": 0.0, "HSE06": 0.14}, "mean_barrier_eV": {"r²SCAN": 1.91, "r²SCAN+rVV10": 1.92, "PBEsol": 1.69, "HSE06": 1.92, "DD-PBE0": 1.92}, "methods_spread_percent_of_r²SCAN's": 12, "methods_agree_on_the_cells'_order": true, "rates": {"about": "log₁₀ of the rate a second of such a move, from each method's mean barrier, with an assumed prefactor of 10¹³ a second, no field, and the film and the charge unchanged. An error of 0.2 eV is 1.5 powers of ten at 400 °C.", "100 °C": {"r²SCAN": -12.8, "r²SCAN+rVV10": -12.9, "PBEsol": -9.8, "HSE06": -12.9, "DD-PBE0": -12.9, "r²SCAN's_slowest_and_fastest_cells": [-18.6, -5.6]}, "400 °C": {"r²SCAN": -1.3, "r²SCAN+rVV10": -1.4, "PBEsol": 0.3, "HSE06": -1.4, "DD-PBE0": -1.4, "r²SCAN's_slowest_and_fastest_cells": [-4.5, 2.7]}}, "by_cell": {"cell 1": {"search": "181 pulls and 7 bands met 44 sites and 11 converged saddles, in 7,027 force calls, of which the last 3,830 gained little or nothing.", "barrier_eV": {"r²SCAN": 2.02, "r²SCAN+rVV10": 2.03, "PBEsol": 1.86, "HSE06": 2.0, "DD-PBE0": 2.0}, "r²SCAN": {"lowest_site": {"film's_bonds_changed": "none", "neighbours_Å": "H 2.14, H 2.24", "cell's_moment_μB": 1.0, "guest's_Hirshfeld_moment_μB": 0.46, "film's_strain_energy_eV": 0.16, "atoms_within_3.6_Å_of_the_guest_xyz": "H 1.31 1.43 -0.91; H 1.00 -0.69 -1.88; H 0.91 -0.91 2.22; H -2.41 0.02 1.02; H -1.61 -1.97 -1.01; H 3.03 -0.02 -0.32; H -2.20 1.32 -1.77; H -0.85 2.83 -1.11; H 2.81 0.97 1.11; Si -3.24 -0.20 -0.20; H -0.80 1.21 2.98; H 0.37 -3.11 1.26; Si 1.28 2.35 -2.11; C -2.69 -1.79 -1.08; Si 2.26 -0.18 -2.56; H 1.12 2.07 2.47; H -1.49 -0.38 3.19"}, "highest_top": {"distance_from_the_lowest_site_Å": 6.4, "film's_bonds_changed_since_then": {"broken": {"Si–C": 1}}, "neighbours_Å": "H 2.10, C 2.21", "cell's_moment_μB": 1.0, "guest's_Hirshfeld_moment_μB": 0.07, "highest_filled_level": {"over_the_film's_valence_edge_eV": 0.74, "share_on_the_guest": 0.19}, "film's_strain_energy_eV": 3.67, "atoms_within_3.6_Å_of_the_guest_xyz": "H -0.89 -0.29 -1.88; C 1.86 1.04 -0.56; H -1.83 0.98 1.46; H 2.56 0.26 -0.25; H 1.18 0.35 2.34; H 2.03 1.93 0.02; Si -1.32 0.03 2.48; H 1.74 -0.63 -2.33; C -1.57 -1.73 2.01; Si 1.87 0.85 -2.37; C 0.40 0.49 3.10; C -1.17 -0.70 -2.85; H -1.64 1.98 -2.05; H 2.97 0.04 1.72; H -3.54 -0.14 -0.07; H -0.98 2.66 2.18; Si -2.63 -2.34 0.65"}, "hops": [{"top_eV": 1.43, "neighbours_at_the_top_Å": "H 1.99, H 2.20, Si 2.75", "next_site_eV": 0.66, "neighbours_there_Å": "H 2.05, C 2.22, Si 2.56", "guest_moves_Å": 5.0, "film's_largest_move_Å": 2.6, "lesser_sites_passed": 1}, {"top_eV": 2.02, "neighbours_at_the_top_Å": "H 2.10, C 2.21", "next_site_eV": 0.12, "neighbours_there_Å": "H 2.24", "guest_moves_Å": 3.3, "film's_largest_move_Å": 2.3, "lesser_sites_passed": 1}, {"top_eV": 1.73, "neighbours_at_the_top_Å": "H 2.14, H 2.26, Si 2.63", "next_site_eV": 0.0, "neighbours_there_Å": "H 2.14, H 2.24", "guest_moves_Å": 8.1, "film's_largest_move_Å": 0.3, "lesser_sites_passed": 1}], "film's_bonds_changed_at_the_end": "none", "lasting_change_in_the_film_eV": 0.0}}, "cell 2": {"search": "4 paths that a learned potential proposed, 189 pulls (8 of them drawing together atoms of the film that had lost a bond) and 18 bands met 61 sites and 18 converged saddles, in 7,635 force calls, of which the last 4,028 gained little or nothing.", "barrier_eV": {"r²SCAN": 2.34, "r²SCAN+rVV10": 2.31, "PBEsol": 2.18, "HSE06": 2.39, "DD-PBE0": 2.39}, "r²SCAN": {"lowest_site": {"film's_bonds_changed": {"broken": {"Si–C": 1}}, "neighbours_Å": "C 2.20, H 2.30, Si 2.61, Si 3.01", "cell's_moment_μB": 1.0, "guest's_Hirshfeld_moment_μB": 0.27, "film's_strain_energy_eV": 2.86, "atoms_within_3.6_Å_of_the_guest_xyz": "C -0.26 -0.27 -2.17; H 1.36 -1.79 -0.51; H -1.84 1.21 -0.92; H -2.29 -1.00 0.07; Si 2.48 0.56 0.62; H 1.33 -0.92 2.14; H -0.63 -2.47 0.91; H -1.32 -0.44 -2.36; H -0.13 2.67 -0.76; H 0.32 -1.11 -2.56; H 0.14 2.52 1.28; Si -1.98 0.14 2.26; Si 0.28 1.35 -2.89; C 0.38 2.83 -1.71; C 2.06 -2.61 -0.63; C -0.43 0.77 3.31; Si 0.72 2.14 2.61; Si -1.45 -2.28 2.16; Si -2.69 2.26 -0.30; C 3.00 1.72 -0.83; C -3.33 -1.31 -0.04"}, "highest_top": {"distance_from_the_lowest_site_Å": 1.7, "film's_bonds_changed_since_then": {"broken": {"Si–Si": 1, "Si–C": 1}}, "neighbours_Å": "C 2.19, Si 2.58, Si 2.58", "cell's_moment_μB": 1.0, "guest's_Hirshfeld_moment_μB": 0.06, "film's_strain_energy_eV": 6.98, "atoms_within_3.6_Å_of_the_guest_xyz": "C -1.71 0.63 -1.21; H 1.22 0.26 -1.98; C 1.74 1.12 -1.51; Si -0.90 1.56 1.85; Si 0.15 -1.95 1.69; H -1.25 1.42 -1.81; H 2.45 -0.80 -0.69; H 2.23 0.39 1.53; H -0.23 -2.71 -0.53; H -0.37 2.80 -1.07; Si -2.76 -1.34 1.18; H 2.76 0.76 -1.66; Si -3.03 1.36 -0.08; Si 1.68 0.50 2.92; C 0.81 -1.11 3.21; Si -2.59 -0.33 -2.44; C -2.14 2.72 0.91; H 1.04 -3.12 1.45"}, "hops": [{"top_eV": 2.12, "neighbours_at_the_top_Å": "C 2.27, H 2.27, C 2.28, Si 2.60, Si 2.69", "next_site_eV": 1.93, "neighbours_there_Å": "C 2.18, C 2.29, Si 2.62, Si 2.63", "guest_moves_Å": 1.6, "film's_largest_move_Å": 2.1, "lesser_sites_passed": 3}, {"top_eV": 2.34, "neighbours_at_the_top_Å": "C 2.19, Si 2.58, Si 2.58", "next_site_eV": 0.61, "neighbours_there_Å": "C 2.12, Si 2.51, Si 2.60, Si 2.77", "guest_moves_Å": 0.7, "film's_largest_move_Å": 2.8}, {"top_eV": 2.31, "neighbours_at_the_top_Å": "C 2.22", "next_site_eV": 1.01, "neighbours_there_Å": "H 2.33", "guest_moves_Å": 3.7, "film's_largest_move_Å": 2.4, "lesser_sites_passed": 2}, {"top_eV": 2.04, "neighbours_at_the_top_Å": "H 1.91", "next_site_eV": 1.82, "neighbours_there_Å": "H 2.06, H 2.31", "guest_moves_Å": 2.9, "film's_largest_move_Å": 1.2, "lesser_sites_passed": 1}, {"top_eV": 2.01, "neighbours_at_the_top_Å": "H 2.14, H 2.20", "next_site_eV": 1.64, "neighbours_there_Å": "H 1.99, H 2.22, H 2.28", "guest_moves_Å": 2.3, "film's_largest_move_Å": 1.2, "lesser_sites_passed": 1}, {"top_eV": 1.9, "neighbours_at_the_top_Å": "H 1.98, H 2.27, H 2.31", "next_site_eV": 0.98, "neighbours_there_Å": "H 2.28, Si 3.09", "guest_moves_Å": 3.3, "film's_largest_move_Å": 1.3, "lesser_sites_passed": 1}], "film's_bonds_changed_at_the_end": {"made": {"Si–C": 1}}, "lasting_change_in_the_film_eV": 0.0}}, "cell 3": {"search": "177 pulls and 8 bands met 49 sites and 9 converged saddles, in 8,502 force calls, of which the last 3,881 gained little or nothing.", "barrier_eV": {"r²SCAN": 1.38, "r²SCAN+rVV10": 1.4, "PBEsol": 1.03, "HSE06": 1.35, "DD-PBE0": 1.36}, "r²SCAN": {"lowest_site": {"film's_bonds_changed": "none", "neighbours_Å": "none (the nearest is H at 2.49)", "cell's_moment_μB": 1.0, "guest's_Hirshfeld_moment_μB": 0.55, "film's_strain_energy_eV": 0.07, "atoms_within_3.6_Å_of_the_guest_xyz": "H 0.68 -1.51 1.86; H -1.18 -2.21 -0.25; H 0.79 2.29 -1.23; H 2.41 0.29 1.52; H 1.03 -2.32 -1.40; H 0.28 2.93 0.28; H -1.43 0.96 2.51; H -1.88 -1.67 -1.90; H -1.58 2.25 -1.77; H 2.85 1.16 -1.32; C 0.58 3.25 -0.73; H -1.90 -2.11 1.86; H 2.55 -2.47 0.09; H -1.94 -0.29 -2.99; H 1.72 2.69 1.65"}, "highest_top": {"distance_from_the_lowest_site_Å": 6.9, "film's_bonds_changed_since_then": "none", "neighbours_Å": "H 2.02", "cell's_moment_μB": 1.0, "guest's_Hirshfeld_moment_μB": 0.31, "film's_strain_energy_eV": 0.73, "atoms_within_3.6_Å_of_the_guest_xyz": "H 0.93 -1.38 1.15; H -0.33 -0.78 -2.41; H -1.90 -0.53 1.64; H -2.27 1.41 -0.56; H 1.81 -1.66 -1.27; H 0.69 2.35 1.39; H 2.18 1.55 0.89; Si -1.80 -0.51 -2.27; H 1.37 2.65 -0.19; C -2.25 1.22 -1.63; C 1.62 2.49 0.86; Si 1.25 -2.80 0.69; C -2.27 -1.56 1.67; H -1.55 1.93 -2.08; Si -1.96 -2.69 0.21; H 2.99 0.46 -1.75; C 2.45 -2.38 -0.72; H -1.46 1.96 2.60"}, "hops": [{"top_eV": 1.38, "neighbours_at_the_top_Å": "H 2.02", "next_site_eV": 0.0, "neighbours_there_Å": "none (the nearest is H at 2.46)", "guest_moves_Å": 11.3, "film's_largest_move_Å": 1.8, "lesser_sites_passed": 2}], "film's_bonds_changed_at_the_end": "none", "lasting_change_in_the_film_eV": 0.0}}}, "doubts": ["Some of these results are doubtful; see the notes after them."], "notes_on_the_results": {"doubts": ["At the highest top in cell 3, in r²SCAN, r²SCAN+rVV10 and PBEsol, an electron lies in the film, away from the guest."]}, "run_times": ["further relaxations at one charge, in r²SCAN at the searches' cutoff, in our DFT code, 3 runs (145 atoms): 1,098 to 5,012 s each on 16 vCPUs (AMD EPYC, Intel Xeon).", "a stretch of the search for hops, in r²SCAN at the searches' cutoff, in our DFT code, 8 runs (145 atoms): 1,985 to 8,585 s each on 16 vCPUs (AMD EPYC, Intel Xeon).", "single points in r²SCAN, with the search for lower states, in our DFT code, 7 runs (144 to 145 atoms): 221 to 911 s each on 8 vCPUs (AMD EPYC, Intel Xeon).", "single points in r²SCAN, then r²SCAN+rVV10, then PBEsol, with the search for lower states, in our DFT code, 7 runs (145 atoms): 197 to 410 s each on 8 vCPUs (Intel Xeon).", "single points in HSE06, then DD-PBE0, with the search for lower states, in our DFT code, 5 runs (145 atoms): 258 to 789 s each on 16 vCPUs (AMD EPYC, Intel Xeon).", "relaxations of the film with the guest taken out, in r²SCAN at the searches' cutoff, in our DFT code, 3 runs (144 atoms): 138 to 705 s each on 4 vCPUs (AMD EPYC, Intel Xeon).", "searches for saddles and their ends with a learned potential, and not DFT, 2 runs (145 atoms): 103 to 255 s each on one shared H100.", "saddles from proposed paths, in r²SCAN at the searches' cutoff, in our DFT code (145 atoms): 2,149 s on 16 vCPUs (Intel Xeon).", "bands that could complete a lower chain, in r²SCAN at the searches' cutoff, in our DFT code (145 atoms): 55 s on one H100.", "a stretch of the search for hops, in r²SCAN at the searches' cutoff, in our DFT code (145 atoms): 130 s on one H100.", "single points in HSE06, then DD-PBE0, with the search for lower states, in our DFT code, 2 runs (145 atoms): 23 to 33 s each on one H100."]}